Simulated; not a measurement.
{"formula": "Mo2Rh4Pt3", "space_group": "C2/m", "property": "electric field gradients and quadrupole couplings", "method": {"name": "r²SCAN", "program": "dft", "known_error": "These runs use's own PAW data, which differ from the ground state's."}, "notes": ["The gradients are for atoms at rest. Vzz is the tensor's principal value of largest size. A coupling is the size of eQVzz/h, for the isotope's tabulated quadrupole moment Q (Stone, IAEA, INDC(NDS)-0833, 2021). A site's number counts its element's sites in the structure's order.", "Spin–orbit coupling is left out, which can move the gradients at and beside Pt. In our tests it moved some heavy elements' by next to nothing, and Bi's in Bi₂Se₃ by over half."], "caution": "Some of these results are doubtful; see the notes after them.", "values": {"sites": {"Mo": {"Vzz_1e21_V_per_m2": 2.82, "asymmetry": 0.19, "isotope": "95Mo", "quadrupole_coupling_size_MHz": 1.5, "highest_NQR_line_MHz": 0.447}, "Rh1": {"Vzz_1e21_V_per_m2": -2.08, "asymmetry": 0.39}, "Rh2": {"Vzz_1e21_V_per_m2": 0.78, "asymmetry": 0.04}, "Pt1": {"Vzz_1e21_V_per_m2": -3.94, "asymmetry": 0.68, "Vzz_axis": "at 46° to its shortest bond (to Rh)"}, "Pt2": {"Vzz_1e21_V_per_m2": 4.56, "asymmetry": 0.12, "Vzz_axis": "at 33° to its shortest bond (to Mo)"}}}, "structure": {"cell": {"a": 11.66, "b": 3.886, "c": 6.109, "beta": 108.43}, "sites": [["Mo", "4i", 0.3337, 0, 0.9957], ["Rh", "4i", 0.2185, 0, 0.3161], ["Rh", "4i", 0.4431, 0, 0.6749], ["Pt", "2a", 0, 0, 0], ["Pt", "4i", 0.1148, 0, 0.6688]], "relaxed_in": "r²SCAN", "starting_structure": "a calculated one from the Alexandria database"}, "ground_state": {"method": "r²SCAN", "program": "dft", "energy_above_hull_meV_per_atom": 63, "magnetic_order": "none"}, "notes_on_the_results": {"notes": ["By Löwdin's projections in the DFT code, Pt1's d orbitals hold 8.81 electrons, and dxy + dx²−y² − (dxz + dyz)/2 − dz² is −0.01, with z along the axis of Vzz; Pt2's d orbitals hold 8.86 electrons, and dxy + dx²−y² − (dxz + dyz)/2 − dz² is +0.04, with z along the axis of Vzz. These counts move charge from anions to cations, so they compare only between sites with like neighbours, and to about 0.03 electron. A positive imbalance makes Vzz more positive, but uneven p orbitals, which aren't counted, often outweigh it.", "The gradient at Pt1 and Pt2 is what is left of large parts that cancel.", "At Mo, Rh1 and Rh2, a coarser mesh of k-points may change the gradient by up to a quarter, or by 0.04 × 10²¹ V/m² where it is small.", "We haven't compared a gradient at Pt1 and Pt2 with measurement, so the known error doesn't cover it."]}, "run_times": {"this_property": ["r²SCAN single point with electric field gradients (9 atoms, 3,240 k-points): 62 s on 16 vCPUs (Intel Xeon).", "r²SCAN single point with electric field gradients on a coarser k-mesh as a check (9 atoms, 1,617 k-points): 1.8 min on 4 vCPUs (Intel Xeon).", "r²SCAN single point (9 atoms, 784 k-points): 17 s on 16 vCPUs (AMD EPYC).", "Together these used 28 vCPU-minutes."]}}